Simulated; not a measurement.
{"series": "Ions by the loss of F from MnFX, in the gas", "what_changes": "the ligand X", "about": "These values are gathered from the members' own records, and the series may have further members that aren't given here. A pair of members is compared in the methods that have both. The methods disagree on it if two put it in opposite orders, each by more than any stated margin, and it's otherwise too close to tell if one is within that margin. Signs are counted likewise. A percentage is null where the mean size is within the margin. Agreement between methods doesn't show that they're right.", "quantities": [{"quantity": "the threshold at 0 K of dissociative attachment, with the electron on what is lost, in eV", "methods_and_checks": ["A threshold is the least energy that an electron has to bring for the parts at rest, with no barrier or resonance calculated, and a negative one means that the step gives out energy. Single points in PySCF, in a triple-zeta basis with diffuse functions (quadruple zeta for CCSD(T)), on ωB97X-D3(BJ) structures, with a shared spin–orbit shift and, unless the value is vertical, zero-point energy. A member may never have been made. Each ion has the lowest form that any start reached. Other isomers weren't searched for, and may lie lower. Thresholds of attachment aren't checked against measurements."], "members": [{"member": "e⁻ + MnCpF → MnCp + F⁻ (X = Cp)", "ωB97M-V": 2.23, "PBE0-D3(BJ)": 2.1, "r²SCAN-D4": 2.1, "B2GP-PLYP-D3(BJ)": 2.09, "CCSD(T)": 2.13}, {"member": "e⁻ + MnF2 → MnF + F⁻ (X = F)", "ωB97M-V": 2.25, "PBE0-D3(BJ)": 2.2, "r²SCAN-D4": 2.26, "B2GP-PLYP-D3(BJ)": 2.18, "CCSD(T)": 2.25}], "agreement": {"margin": 0.05, "all methods": {"on_each_member's_sign": {"agree": 2, "disagree": 0}, "on_each_pair's_order": {"agree": 0, "disagree": 0, "too_close_to_tell": 1}}, "PBE0-D3(BJ) against ωB97M-V": {"on_each_member's_sign": {"agree": 2, "disagree": 0}, "on_each_pair's_order": {"agree": 0, "disagree": 0, "too_close_to_tell": 1}, "mean_difference": -0.09, "mean_absolute_difference_as_percent_of_the_mean_size": 4.0, "mean_absolute_difference_in_changes_between_members_as_percent_of_their_mean_size": null}, "r²SCAN-D4 against ωB97M-V": {"on_each_member's_sign": {"agree": 2, "disagree": 0}, "on_each_pair's_order": {"agree": 0, "disagree": 0, "too_close_to_tell": 1}, "mean_difference": -0.06, "mean_absolute_difference_as_percent_of_the_mean_size": 3.1, "mean_absolute_difference_in_changes_between_members_as_percent_of_their_mean_size": null}, "B2GP-PLYP-D3(BJ) against ωB97M-V": {"on_each_member's_sign": {"agree": 2, "disagree": 0}, "on_each_pair's_order": {"agree": 0, "disagree": 0, "too_close_to_tell": 1}, "mean_difference": -0.105, "mean_absolute_difference_as_percent_of_the_mean_size": 4.7, "mean_absolute_difference_in_changes_between_members_as_percent_of_their_mean_size": null}, "CCSD(T) against ωB97M-V": {"on_each_member's_sign": {"agree": 2, "disagree": 0}, "on_each_pair's_order": {"agree": 0, "disagree": 0, "too_close_to_tell": 1}, "mean_difference": -0.05, "mean_absolute_difference_as_percent_of_the_mean_size": 2.2, "mean_absolute_difference_in_changes_between_members_as_percent_of_their_mean_size": null}}}, {"quantity": "the threshold at 0 K of dissociative ionisation, in eV", "methods_and_checks": ["A threshold is the least energy that an electron has to bring for the parts at rest, with no barrier or resonance calculated, and a negative one means that the step gives out energy. Single points in PySCF, in a triple-zeta basis with diffuse functions (quadruple zeta for CCSD(T)), on ωB97X-D3(BJ) structures, with a shared spin–orbit shift and, unless the value is vertical, zero-point energy. A member may never have been made. Each ion has the lowest form that any start reached. Other isomers weren't searched for, and may lie lower. The check that follows covers only the members that are marked as within it. On 16 measured thresholds of dissociative ionisation (of halomethanes, three hydrides and three carbonyls), ωB97M-V is off by a mean of 0.25 eV (2.1%), which passes the limit of 3% that was set beforehand, as do its trends."], "members": [{"member": "e⁻ + MnCpF → MnCp⁺ + F + 2 e⁻ (X = Cp)", "ωB97M-V": 12.17, "PBE0-D3(BJ)": 12.04, "r²SCAN-D4": 12.26, "B2GP-PLYP-D3(BJ)": 12.18, "CCSD(T)": 12.28}, {"member": "e⁻ + MnF2 → MnF⁺ + F + 2 e⁻ (X = F)", "ωB97M-V": 13.51, "PBE0-D3(BJ)": 13.47, "r²SCAN-D4": 13.67, "B2GP-PLYP-D3(BJ)": 13.52, "CCSD(T)": 13.65}], "agreement": {"margin": 0.05, "all methods": {"on_each_member's_sign": {"agree": 2, "disagree": 0}, "on_each_pair's_order": {"agree": 1, "disagree": 0}}, "PBE0-D3(BJ) against ωB97M-V": {"on_each_member's_sign": {"agree": 2, "disagree": 0}, "on_each_pair's_order": {"agree": 1, "disagree": 0}, "mean_difference": -0.085, "mean_absolute_difference_as_percent_of_the_mean_size": 0.7, "mean_absolute_difference_in_changes_between_members_as_percent_of_their_mean_size": 6.7}, "r²SCAN-D4 against ωB97M-V": {"on_each_member's_sign": {"agree": 2, "disagree": 0}, "on_each_pair's_order": {"agree": 1, "disagree": 0}, "mean_difference": 0.125, "mean_absolute_difference_as_percent_of_the_mean_size": 1.0, "mean_absolute_difference_in_changes_between_members_as_percent_of_their_mean_size": 5.2}, "B2GP-PLYP-D3(BJ) against ωB97M-V": {"on_each_member's_sign": {"agree": 2, "disagree": 0}, "on_each_pair's_order": {"agree": 1, "disagree": 0}, "mean_difference": 0.01, "mean_absolute_difference_as_percent_of_the_mean_size": 0.1, "mean_absolute_difference_in_changes_between_members_as_percent_of_their_mean_size": 0.0}, "CCSD(T) against ωB97M-V": {"on_each_member's_sign": {"agree": 2, "disagree": 0}, "on_each_pair's_order": {"agree": 1, "disagree": 0}, "mean_difference": 0.125, "mean_absolute_difference_as_percent_of_the_mean_size": 1.0, "mean_absolute_difference_in_changes_between_members_as_percent_of_their_mean_size": 2.2}}}, {"quantity": "the threshold at 0 K of dissociative attachment, with the electron on what remains, in eV", "methods_and_checks": ["A threshold is the least energy that an electron has to bring for the parts at rest, with no barrier or resonance calculated, and a negative one means that the step gives out energy. Single points in PySCF, in a triple-zeta basis with diffuse functions (quadruple zeta for CCSD(T)), on ωB97X-D3(BJ) structures, with a shared spin–orbit shift and, unless the value is vertical, zero-point energy. A member may never have been made. Each ion has the lowest form that any start reached. Other isomers weren't searched for, and may lie lower. Thresholds of attachment aren't checked against measurements."], "members": [{"member": "e⁻ + MnCpF → MnCp⁻ + F (X = Cp)", "ωB97M-V": 4.8, "PBE0-D3(BJ)": 4.8, "r²SCAN-D4": 5.08, "B2GP-PLYP-D3(BJ)": 4.68, "CCSD(T)": 4.84}, {"member": "e⁻ + MnF2 → MnF⁻ + F (X = F)", "ωB97M-V": 4.25, "PBE0-D3(BJ)": 4.39, "r²SCAN-D4": 4.6, "B2GP-PLYP-D3(BJ)": 4.36, "CCSD(T)": 4.38}], "agreement": {"margin": 0.05, "all methods": {"on_each_member's_sign": {"agree": 2, "disagree": 0}, "on_each_pair's_order": {"agree": 1, "disagree": 0}}, "PBE0-D3(BJ) against ωB97M-V": {"on_each_member's_sign": {"agree": 2, "disagree": 0}, "on_each_pair's_order": {"agree": 1, "disagree": 0}, "mean_difference": 0.07, "mean_absolute_difference_as_percent_of_the_mean_size": 1.5, "mean_absolute_difference_in_changes_between_members_as_percent_of_their_mean_size": 25.5}, "r²SCAN-D4 against ωB97M-V": {"on_each_member's_sign": {"agree": 2, "disagree": 0}, "on_each_pair's_order": {"agree": 1, "disagree": 0}, "mean_difference": 0.315, "mean_absolute_difference_as_percent_of_the_mean_size": 7.0, "mean_absolute_difference_in_changes_between_members_as_percent_of_their_mean_size": 12.7}, "B2GP-PLYP-D3(BJ) against ωB97M-V": {"on_each_member's_sign": {"agree": 2, "disagree": 0}, "on_each_pair's_order": {"agree": 1, "disagree": 0}, "mean_difference": -0.005, "mean_absolute_difference_as_percent_of_the_mean_size": 2.5, "mean_absolute_difference_in_changes_between_members_as_percent_of_their_mean_size": 41.8}, "CCSD(T) against ωB97M-V": {"on_each_member's_sign": {"agree": 2, "disagree": 0}, "on_each_pair's_order": {"agree": 1, "disagree": 0}, "mean_difference": 0.085, "mean_absolute_difference_as_percent_of_the_mean_size": 1.9, "mean_absolute_difference_in_changes_between_members_as_percent_of_their_mean_size": 16.4}}}]}